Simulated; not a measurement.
{"formula": "Li2BeI4", "space_group": "I-42m", "property": "spin–orbit splittings at the band edges", "method": {"name": "r²SCAN with spin–orbit coupling", "program": "dft", "known_error": "In our tests on 11 semiconductors with no atom heavier than tellurium, r²SCAN's split-off energies were typically 5% under the measured ones (in Carrier and Wei, arXiv:cond-mat/0403409), while its gaps are usually too narrow, and its spin splittings have had only one test against measurement (Sakano et al., arXiv:1205.3005)."}, "notes": ["The bands, and so the gap, were made self-consistent with spin–orbit coupling, with no atom moved.", "The remaining notes are on the crystal's structure and ground state.", "The gap of a halide in r²SCAN+rVV10 is typically 25 to 35% too narrow, by our tests.", "With spin–orbit coupling a gap in r²SCAN+rVV10 is usually too narrow, so it needn't be nearer the real one than the gap without."], "structure": {"cell": {"a": 6.641, "c": 10.681}, "sites": [["Li", "4c", 0, 0.5, 0], ["Be", "2a", 0, 0, 0], ["I", "8i", 0.2137, 0.2137, 0.13]], "relaxed_in": "r²SCAN+rVV10", "starting_structure": "a calculated one from the Alexandria database"}, "values": {"r²SCAN_gap_without_the_coupling_eV": 4.83, "r²SCAN_gap_with_the_coupling_eV": 4.54, "valence_top_at": "Γ", "conduction_bottom_at": "Γ", "valence_spin_splitting_meV": 0, "valence_spin_splitting_coefficient_α_eV_Å": "under 0.05", "conduction_spin_splitting_meV": 0, "conduction_spin_splitting_coefficient_α_eV_Å": "under 0.05"}, "ground_state": {"method": "r²SCAN+rVV10", "program": "dft", "energy_above_hull_meV_per_atom": 25, "magnetic_order": "none"}, "notes_on_the_results": {"notes": ["Without the coupling, the valence edge at Γ has three levels within 192 meV. With it, the second pair of levels there lies 140 meV lower than the first, and the third 1.01 eV lower. The closest fit to one threefold level has a split-off energy of 929 meV. That doesn't count as a value, since without the coupling another level lies 775 meV lower, and the coupling here may be strong enough to mingle the two.", "Without the coupling, the conduction edge isn't a threefold level that lies clear of the other bands, so it gets no split-off energy.", "Spins at the valence edge: the band's two branches lie within 1 meV of each other. Near Γ they have no splitting that is linear in k, or one with a coefficient under 0.05 eV Å. The fit gives about 0.007, which is too small to be resolved here.", "Spins at the conduction edge: the band's two branches lie within 1 meV of each other. Near Γ they have no splitting that is linear in k, or one with a coefficient under 0.05 eV Å. The fit gives about 0.007, which is too small to be resolved here."]}, "run_times": {"this_property": ["r²SCAN single point, 2 runs (7 atoms): 7 s (75 k-points) and 13 s (200 k-points) on 4 vCPUs (Intel Xeon).", "r²SCAN single point with band energies, 2 runs (7 atoms, 75 k-points): 8 s (bands at 3 k-points) and 17 s (bands at 49 k-points) on 4 vCPUs (Intel Xeon).", "r²SCAN+SOC single point with band energies (7 atoms, 75 k-points, with a search for the band edges over many further k-points): 70 s on 16 vCPUs (Intel Xeon).", "Together these used 22 vCPU-minutes."]}}